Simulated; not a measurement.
{"formula": "Pd2PtCu3", "space_group": "Cmmm", "property": "plasma frequency and Fermi velocity", "method": {"name": "r²SCAN", "program": "The DFT code and BoltzTraP2 26.3.1", "known_error": "In our tests on 28 metals, its plasma frequencies missed the measured ones by 13% in the median and were mostly too high, most of all in the magnets Fe and FeSn, at 1.7 and 2.6 times the measured."}, "notes": ["BoltzTraP2 interpolated the bands from 10794 irreducible k-points. The sums over the Fermi surface are at 300 K, without spin–orbit coupling. The plasma frequency is Drude's, unscreened. All electrons are taken to have one mean free path λ, which isn't calculated. Correlations that make electrons heavier are left out."], "structure": {"cell": {"a": 3.93, "b": 11.783, "c": 6.905}, "sites": [["Pd", "2a", 0, 0, 0], ["Pd", "2d", 0, 0, 0.5], ["Pd", "4i", 0, 0.3337, 0], ["Pt", "4j", 0, 0.3332, 0.5], ["Cu", "4l", 0, 0.5, 0.2503], ["Cu", "8n", 0, 0.1666, 0.2494]], "relaxed_in": "r²SCAN", "starting_structure": "a calculated one from the Alexandria database"}, "values": {"plasma_frequency_eV": 6.09, "rms_fermi_velocity_1e5_m_per_s": 6.05, "resistivity_times_mean_free_path_1e-16_ohm_m2": 9.04, "lowest_plasma_frequency_eV": 5.79, "highest_plasma_frequency_eV": 6.26, "resistivity_times_mean_free_path_along_best_axis_1e-16_ohm_m2": 8.08, "resistivity_times_mean_free_path_along_worst_axis_1e-16_ohm_m2": 11.4}, "ground_state": {"method": "r²SCAN", "program": "dft", "energy_above_hull_meV_per_atom": 16, "magnetic_order": "none"}, "notes_on_the_results": {"notes": ["The plasma frequency is 6.26 eV along b, 6.20 along a and 5.79 along c, with a root mean square of 6.09. On their own k-mesh, these sums have 0.52 states per eV and atom at the Fermi level.", "The resistivity times λ is 8.08 × 10⁻¹⁶ Ω m² along b, 8.29 along a and 11.4 along c, with a harmonic mean of 9.04."]}, "run_times": {"this_property": ["r²SCAN single point with band energies, 33 runs (12 atoms, 300 k-points): from 12 s to 47 s (both of those: bands at 674 k-points) on 16 vCPUs, summing to 15 min.", "BoltzTraP2, band interpolation and Boltzmann transport, 4 runs (12 atoms, 12 bands): from 13 s (99 irreducible k-points) to 23 s (1,428 irreducible k-points) on 4 vCPUs (Intel Xeon), summing to 67 s.", "BoltzTraP2, band interpolation and Boltzmann transport, 2 runs (12 atoms, 12 bands): 63 s (3,860 irreducible k-points) and 6.7 min (10,794 irreducible k-points) on 32 vCPUs (AMD EPYC).", "Together these used 8.2 vCPU-hours."]}}